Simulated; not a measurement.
{"formula": "Sr2HfVO6", "space_group": "C2/m", "property": "band gap and magnetic moments under pressure", "method": {"name": "r²SCAN+U (U = 1 eV on V), from cells of slightly less and more volume with the shape and atoms relaxed, at 0 K", "program": "dft", "known_error": "In our tests of r²SCAN on nine mostly stiff crystals without moments, the gap's dE/d ln V was on average 1.0 eV from the measured one and its dE/dP 7 meV per GPa, though a soft crystal's error per GPa can be many times that, and those tests say nothing of a magnet's slopes."}, "notes": ["The slopes leave out spin–orbit coupling, which can change them.", "The remaining notes are on the crystal's structure and ground state.", "r²SCAN+U can choose the wrong magnetic order, or give one to a crystal that really has none.", "A U can give moments to a compound with one d electron that really has none, as it does the metal SrVO₃, and VO₂, whose ions really pair."], "caution": "Some of these results are doubtful; see the notes after them.", "values": {"gap_slope_with_pressure_meV_per_GPa": -5.6, "gap_slope_with_log_volume_eV": 0.96, "least_direct_gap_slope_with_log_volume_eV": null, "log_moment_slope_with_log_volume": 0.48, "hydrostatic_bulk_modulus_GPa": 173}, "structure": {"cell": {"a": 7.81, "b": 8.077, "c": 5.576, "beta": 134.39}, "sites": [["Sr", "4g", 0, 0.2492, 0], ["Hf", "2c", 0, 0, 0.5], ["V", "2d", 0, 0.5, 0.5], ["O", "4h", 0, 0.2549, 0.5], ["O", "4i", 0.2183, 0, 0.0109], ["O", "4i", 0.3004, 0, 0.5739]], "relaxed_in": "r²SCAN+U (U = 1 eV on V)", "starting_structure": "a calculated one from the Alexandria database"}, "ground_state": {"method": "r²SCAN+U", "program": "dft", "energy_above_hull_meV_per_atom": 22, "band_gap_eV": 0.91, "band_gap_with_spin_orbit_eV": 0.91, "magnetic_order": "antiferromagnetic"}, "notes_on_the_results": {"notes": ["With 2% less and more volume (steps of 0.02 in ln V), and the shape and atoms relaxed, in the same magnetic order, the pressure changes by +3.61 and −3.31 GPa, which is a bulk modulus of 173 GPa. Each 1% of volume changes a by 0.31%, b by 0.29% and c by 0.34%, and the angles too.", "The r²SCAN+U gap changes by −19 meV when squeezed and by +19 meV when stretched, so dE/d ln V is 0.96 eV and dE/dP is −5.6 meV per GPa.", "The least direct gap changes by +18 meV when squeezed and by −5 meV when stretched. Those make no single slope. The squeezed side alone gives a dE/d ln V of −0.92 eV and the stretched side −0.23, and neither counts as a result.", "The integral of the spin density's size, which is 0.12 μB per atom, changes by −0.96% when squeezed and by +0.97% when stretched, so d ln m/d ln V is 0.48.", "A slope of under 1 eV in the volume is within the method's error, so even its sign is unsure.", "The remaining notes are on the crystal's structure and ground state.", "The crystal's relaxation began in space group P-1 with 10 atoms in the primitive cell, and ended within 0.03 Å of the higher symmetry of space group C2/m."]}, "run_times": {"this_property": ["r²SCAN+U relaxation in a fixed cell, 11 runs (20 atoms, 150 k-points, spin-polarised): from 36 s (1 step) to 2.7 min (5 steps) on 16 vCPUs (AMD EPYC), summing to 18 min.", "r²SCAN+U single point with band energies, 3 runs (20 atoms, 150 k-points, bands at 68 k-points, spin-polarised): 46 to 57 s each on 16 vCPUs (AMD EPYC), summing to 2.6 min.", "Together these used 5.5 vCPU-hours."]}}